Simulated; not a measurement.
{"formula": "Cd5OS4", "space_group": "I-4m2", "property": "point defect", "of": {"defect": "F on S's site", "site": ["S", "4f", 0, 0.5, 0.6627]}, "method": {"name": "r²SCAN supercell at one k-point, searched from several starting structures in PBEsol, corrected for its size, and set against HSE06's band edges", "program": "VASP 6.6.1, with our DFT code for the band edges and the permittivity, and pydefect 0.10.1 for the correction"}, "notes": ["Only the nearest neighbours are listed, so longer bonds may be left out.", "The remaining notes are on the crystal's structure and ground state.", "The gap of an oxide of Zn, Cd, In or tetravalent Sn in r²SCAN is often half the real one."], "caution": "Some of these results are doubtful; see the notes after them.", "values": {"host_band_gap_eV": 1.74, "stable_charges": [1, 0], "transition_levels": [{"charges": "+1/0", "above_valence_band_eV": 1.72, "below_conduction_band_eV": 0.02, "kind": "shallow donor"}], "formation_energy_with_fermi_level_at_valence_band_top_eV": {"+1": -0.97, "0": 0.75, "-1": 2.85}, "formation_energy_with_fermi_level_in_mid_gap_eV": -0.1, "growth_for_these_energies": {"favours_the_defect": "most", "chemical_potentials_from_elements_at_0_K_eV": {"F": -3.75, "S": -1.62}, "in_equilibrium_with": ["the phases into which the crystal would decompose, in its place", "elemental Cd", "solid CdO from the Materials Project", "solid CdS from the Materials Project", "solid Cd₄OF₆ from the Materials Project"]}}, "structure": {"cell": {"a": 4.093, "c": 27.639}, "sites": [["Cd", "2a", 0, 0, 0], ["Cd", "4e", 0, 0, 0.2165], ["Cd", "4e", 0, 0, 0.3913], ["O", "2c", 0, 0.5, 0.25], ["S", "4f", 0, 0.5, 0.0543], ["S", "4f", 0, 0.5, 0.6627]], "relaxed_in": "r²SCAN", "starting_structure": "a calculated one, made by putting other elements into a structure from the Materials Project or the Crystallography Open Database and relaxing it with the learned potential PET-OMat"}, "ground_state": {"method": "r²SCAN", "program": "our DFT code", "energy_above_hull_meV_per_atom": 48, "magnetic_order": "none"}, "notes_on_the_results": {"notes": ["Charges from +1 to −1 were calculated, in a supercell of 90 atoms whose images lie 12.3 Å apart. There, at one mean-value k-point, away from Γ, VASP relaxed 13 defect structures with PBEsol, and then, with r²SCAN, the best at each charge that the defect held. A relaxation stops, often at its first step in the second functional, once it is predicted to gain under 4 meV more in the first or 8 meV in the second, and that gain is counted. One that runs out of steps may have up to 50 meV left. The size correction (after Kumagai and Oba) uses a static permittivity of 9.7 to 10.2 by axis. Of two sites it is on the one that is lowest at a charge of +1, by 0.18 eV in PBEsol. Its other charges were started only there, and on another site its levels may differ.", "Aligned by the mean electrostatic potential, HSE06's valence-band top lies 0.40 eV below r²SCAN's, and its conduction-band bottom 0.18 eV above r²SCAN's, whose gap is 1.16 eV with the supercell's settings. Unless it is said below, a deep level stays put while those edges move, so its depth changes by that edge's shift.", "The level (+1/0) is shallow: no deeper state of its electron was found by a search that began in PBEsol, and a hydrogen-like model with a calculated band mass of 0.16 free-electron masses binds it by roughly 0.022 eV. No negative state was found to be stable in the gap (though the crossing (+1/−1) lies only 0.17 eV inside the conduction band).", "At a charge of +1, it has 3 Cd at 2.36 Å, where S had 4 Cd at 2.53 Å (of which 1 Cd is now 3.41 Å away), and lies 0.4 Å off the site.", "At a charge of −1 it or the atoms near it can rearrange, but the best such structure that was found misses being stable by 0.36 eV where it comes nearest: it has 4 Cd at 2.24 to 2.67 Å, where S had 4 Cd at 2.53 Å, and lies 0.8 Å off the site.", "These energies put the crystal 48 meV per atom above its competing phases of other formulas, so it is taken as level with them, which narrows the chemical potentials' range or fixes them.", "At a charge of −1 the extra electrons spread widely from each of the search's usual starting structures that settled in PBEsol, whose conduction band lies too low. So four distorted starting structures were relaxed again at a k-point where that band lies 0.71 eV higher. The lowest structure that kept those electrons localised was relaxed in r²SCAN at the usual k-point, and kept them there too.", "F₂ and O₂ are taken as no richer than at 1000 K and 1 bar, and all else is at 0 K. With the Fermi level less than 0.97 eV above the valence-band top its energy is below zero, so it would form until it had pushed the Fermi level back."], "on_the_method": {"known_error": "Twenty donors' levels were 0.15 eV from measured ones on average, but the seven deeper than 0.1 eV were 0.4 off and the worst 1.4; formation energies were 0.5 eV off for Schottky and Frenkel pairs, nearly all in halides, and a like calculation of neutral oxygen vacancies was 0.8 eV off."}}, "run_times": {"this_property": ["Our DFT code, r²SCAN single point (10 atoms, 49 k-points): 9 s on 4 vCPUs (AMD EPYC).", "Our DFT code, HSE06 single point with band energies (10 atoms, 81 k-points, bands at 1 k-point): 65 s on 16 vCPUs (AMD EPYC).", "Our DFT code, r²SCAN single point with band energies (10 atoms, 147 k-points, bands at 4 k-points): 14 s on 4 vCPUs (AMD EPYC).", "Our DFT code, r²SCAN DFPT Γ-point phonons, permittivity and Born charges with their ground state (10 atoms, 128 k-points, further k-points of its own for the field's response): 92 s on 16 vCPUs (AMD EPYC).", "pydefect, finite-size charge corrections, 12 runs: 2 to 3 s each on 4 vCPUs (AMD EPYC), summing to 30 s.", "Its runs, timed or not, include those on the perfect crystal, and any on an element, but not those behind its hull of competing phases."]}}